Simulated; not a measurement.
{"formula": "NiRh5Ir6", "space_group": "Immm", "property": "magnetic ground state among collinear orders", "method": {"name": "r²SCAN", "program": "dft", "known_error": "On metals of V to Ni other than oxides and halides in our tests, it told rightly whether a magnet has a net moment or is an antiferromagnet in 82 of 96, made strong magnets' net moments 14% too large on average, and gave moments to 13 of 22 that have no magnetic order. Its competing phases and elements may have used any of our builds. Put on one zero, their energies agreed within 0.13 meV per atom in nine of ten, but about one magnetic run in fifty ended in another state."}, "notes": ["The moments are spins alone, and a site's is that within a sphere whose radius is about 0.4 of its atom's shortest bond.", "A label such as Rh1 counts that element's sites, in the structure's order.", "The values with spin–orbit coupling rest on a further run, with no atom moved and the spins started along c. All the others leave it out.", "The polarisation is averaged over about 0.1 eV.", "Moments that are too large can reverse the polarisation's sign, as they do in iron.", "In our tests r²SCAN made most magnetic metals' net moments too large, a few by over half. A weak moment can be several times too large, and even a large one may not be real."], "caution": "Some of these results are doubtful; see the notes after them.", "values": {"magnetic_order": "ferromagnetic", "kind_of_order_is_decided_in_this_method": true, "net_moment_μB_per_formula_unit": 1.69, "magnetisation_T": 0.12, "site_moments_μB": {"Ni": 0.71, "Rh1": -0.08, "Rh2": 0.13, "Rh3": 0.16, "Ir1": 0.08, "Ir2": 0.1}, "spin_polarisation_at_fermi_level_percent": 8, "with_spin_orbit": {"sizes_of_spin_moments_μB": {"Ni": 0.67, "Rh": {"from": 0.03, "to": 0.18}}, "net_spin_moment_μB_per_formula_unit": 1.8}, "without_it_on_the_same_k_points": {"sizes_of_spin_moments_μB": {"Ni": 0.73, "Rh": {"from": 0.05, "to": 0.19}}, "net_spin_moment_μB_per_formula_unit": 1.96}, "list_of_orders": [{"order": "parallel spins", "energy_meV_per_magnetic_atom": 0}, {"order": "spins opposed in none of the Ni–Ni pairs at 3.80 Å and all at 7.12 Å", "energy_meV_per_magnetic_atom": 1.6}, {"order": "spins opposed in none of the Ni–Ni pairs at 3.80 Å and half at 7.12 Å", "energy_meV_per_magnetic_atom": 14.2}, {"order": "spins opposed in half of the Ni–Ni pairs at 3.80 Å and 1/4 at 7.12 Å", "energy_meV_per_magnetic_atom": 17.7}, {"order": "spins opposed in all of the Ni–Ni pairs at 3.80 Å and half at 7.12 Å (0.4 μB on Ni)", "energy_meV_per_magnetic_atom": 18.6}]}, "structure": {"cell": {"a": 3.802, "b": 7.602, "c": 11.414}, "sites": [["Ni", "2a", 0, 0, 0], ["Rh", "2d", 0.5, 0, 0.5], ["Rh", "4i", 0, 0, 0.3323], ["Rh", "4j", 0.5, 0, 0.1666], ["Ir", "4h", 0, 0.2526, 0.5], ["Ir", "8l", 0, 0.2484, 0.1655]], "relaxed_in": "r²SCAN", "starting_structure": "a calculated one from the Alexandria database"}, "ground_state": {"method": "r²SCAN", "program": "dft", "energy_above_hull_meV_per_atom": 36}, "notes_on_the_results": {"notes": ["By their coarse meshes of k-points, the list's energies can be several meV off.", "This is the lowest state found from six collinear starts. The list's distances and energies, per Ni, are from rougher runs with fewer k-points, on the structure relaxed from parallel spins. With the two compared states relaxed and with the full k-points, the best other state lies 7.3 meV per Ni higher. The list leaves out the state without moments, which lies at +18.3."]}}